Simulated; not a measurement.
{"formula": "Ta2MoO6", "space_group": "P-31m", "property": "shifts of the vibrations at Γ with pressure", "method": {"name": "harmonic modes at Γ, from force constants by displacements in r²SCAN+U, in cells with 1% less and more volume, with the shape and atoms relaxed, in the same magnetic order", "program": "The DFT code, with our own scripts for the modes and their slopes", "known_error": "We haven't tested a magnet's slopes against measurement, but in 14 insulators without moments, half of 62 measured slopes, all under 10 cm⁻¹ per GPa, were met within 0.4."}, "notes": ["A Grüneisen parameter is −d ln ν/d ln V, and a slope is that times the frequency over the bulk modulus, both at zero pressure and 0 K.", "In our tests, two codes' Grüneisen parameters differed by up to 0.15 for lines above 170 cm⁻¹, and mostly by up to 0.4 for those from 90 to 150, and none under 90 was compared. For a line near 90 cm⁻¹ that pressure softens fast, they were −5.9 and −4.4.", "Polar modes are taken at their transverse frequencies.", "The magnetic order lowers the symmetry, and so splits some lines. Their means are given.", "The values leave out spin–orbit coupling.", "The remaining notes are on the crystal's structure and ground state.", "The gap in r²SCAN+U may be too narrow, but a U on Mo or W can also open a gap in a crystal that is really a metal.", "r²SCAN+U can choose the wrong magnetic order, or give one to a crystal that really has none."], "caution": "Some of these results are doubtful; see the notes after them.", "values": {"highest_mode_slope_cm-1_per_GPa": 5.6, "highest_mode_gruneisen_parameter": 1.43, "least_gruneisen_parameter_of_modes_from_50_cm-1": -0.06, "modes": [{"frequency_cm-1": 83, "symmetry": "A2g", "allowed_in": "neither Raman nor infrared", "gruneisen_parameter": 0.0, "slope_cm-1_per_GPa": 0.0, "kinetic_energy_and_motion": "Ta 99%"}, {"frequency_cm-1": 208, "symmetry": "Eu", "allowed_in": "infrared", "gruneisen_parameter": 1.18, "slope_cm-1_per_GPa": 1.4, "kinetic_energy_and_motion": "Mo 53%, Ta 30%, O 16%"}, {"frequency_cm-1": 227, "symmetry": "Eg", "allowed_in": "Raman", "gruneisen_parameter": 0.4, "slope_cm-1_per_GPa": 0.5, "kinetic_energy_and_motion": "Ta 83%, O 17%"}, {"frequency_cm-1": 233, "symmetry": "A2u", "allowed_in": "infrared", "gruneisen_parameter": -0.06, "slope_cm-1_per_GPa": -0.1, "kinetic_energy_and_motion": "Mo 65%, O 29%"}, {"frequency_cm-1": 280, "symmetry": "A2u", "allowed_in": "infrared", "gruneisen_parameter": 0.89, "slope_cm-1_per_GPa": 1.4, "kinetic_energy_and_motion": "O 66%, Ta 17%, Mo 17%"}, {"frequency_cm-1": 290, "symmetry": "Eu", "allowed_in": "infrared", "gruneisen_parameter": 1.16, "slope_cm-1_per_GPa": 1.9, "kinetic_energy_and_motion": "O 71%, Mo 28%"}, {"frequency_cm-1": 296, "symmetry": "Eg", "allowed_in": "Raman", "gruneisen_parameter": 0.67, "slope_cm-1_per_GPa": 1.1, "kinetic_energy_and_motion": "O 86%"}, {"frequency_cm-1": 398, "symmetry": "A1g", "allowed_in": "Raman", "gruneisen_parameter": 0.46, "slope_cm-1_per_GPa": 1.0, "kinetic_energy_and_motion": "O 100%"}, {"frequency_cm-1": 428, "symmetry": "A2g", "allowed_in": "neither Raman nor infrared", "gruneisen_parameter": 0.95, "slope_cm-1_per_GPa": 2.2, "kinetic_energy_and_motion": "O 99%; stretches Ta–O"}, {"frequency_cm-1": 430, "symmetry": "Eu", "allowed_in": "infrared", "gruneisen_parameter": 0.79, "slope_cm-1_per_GPa": 1.9, "kinetic_energy_and_motion": "O 97%; stretches Ta–O"}, {"frequency_cm-1": 503, "symmetry": "A2u", "allowed_in": "infrared", "gruneisen_parameter": 1.64, "slope_cm-1_per_GPa": 4.5, "kinetic_energy_and_motion": "O 87%; stretches Ta–O and Mo–O"}, {"frequency_cm-1": 505, "symmetry": "Eg", "allowed_in": "Raman", "gruneisen_parameter": 0.88, "slope_cm-1_per_GPa": 2.5, "kinetic_energy_and_motion": "O 100%; stretches Ta–O"}, {"frequency_cm-1": 556, "symmetry": "Eu", "allowed_in": "infrared", "gruneisen_parameter": 1.65, "slope_cm-1_per_GPa": 5.0, "kinetic_energy_and_motion": "O 99%; stretches Ta–O and Mo–O"}, {"frequency_cm-1": 610, "symmetry": "A1u", "allowed_in": "neither Raman nor infrared", "gruneisen_parameter": 0.8, "slope_cm-1_per_GPa": 2.7, "kinetic_energy_and_motion": "O 100%; stretches Ta–O"}, {"frequency_cm-1": 624, "symmetry": "Eg", "allowed_in": "Raman", "gruneisen_parameter": 1.57, "slope_cm-1_per_GPa": 5.4, "kinetic_energy_and_motion": "O 98%; stretches Ta–O and Mo–O"}, {"frequency_cm-1": 708, "symmetry": "A1g", "allowed_in": "Raman", "gruneisen_parameter": 1.43, "slope_cm-1_per_GPa": 5.6, "kinetic_energy_and_motion": "O 100%; stretches Ta–O and Mo–O"}], "bulk_modulus_GPa": 182, "percent_change_of_axes_for_1_percent_of_volume": {"a": 0.18, "c": 0.63}}, "structure": {"cell": {"a": 5.174, "c": 4.626}, "sites": [["Ta", "2c", "1/3", "2/3", 0], ["Mo", "1b", 0, 0, 0.5], ["O", "6k", 0.3443, 0, 0.2362]], "relaxed_in": "r²SCAN+U (U = 2.7 eV on Mo)", "starting_structure": "a calculated one from the Alexandria database"}, "ground_state": {"method": "r²SCAN+U", "program": "dft", "energy_above_hull_meV_per_atom": 143, "magnetic_order": "antiferromagnetic"}, "notes_on_the_results": {"notes": ["In frozen waves, with the same functional and other k-points, the mode nearest to the one at 556 cm⁻¹ lies at 501, so that frequency is doubtful.", "A separate calculation of its harmonic spectrum, by frozen waves, found no imaginary mode at its own wavevectors.", "The remaining notes are on the crystal's structure and ground state.", "Another structure of this formula, one built by analogy with a form of CrTa₂O₆, in space group P4_2/mnm, lies 64 meV per atom below the crystal.", "The lowest calculated mixture of competing phases rests on the fitted energy of Mo, with which that metal's compounds are usually off by 0.1 eV for each of its atoms, and seldom by over 0.3. Alloys and other metal-rich compounds of Mo are left out in r²SCAN+U, and one of them might lower the mixture.", "In its magnetic order, a distortion strains the crystal by up to 1.6% and shifts atoms by up to 0.08 Å, which is averaged out in the structure that is given."]}, "run_times": {"this_property": ["r²SCAN+U relaxation in a fixed cell, 7 runs (18 atoms, 168 k-points, spin-polarised): from 14 s (1 step) to 39 s (6 steps) on 16 vCPUs (AMD EPYC), summing to 3.2 min.", "r²SCAN+U finite-difference Γ-point phonons with their ground state, 3 runs (18 atoms, 168 k-points, spin-polarised): 4.7 to 5.9 min each on 16 vCPUs (AMD EPYC), summing to 16 min.", "Together these used 5.0 vCPU-hours."]}}